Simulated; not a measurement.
{"formula": "InSbS2", "space_group": "R-3m", "property": "electric field gradients and quadrupole couplings", "method": {"name": "r²SCAN+rVV10", "program": "dft", "known_error": "In our tests on 74 crystals, 83 quadrupole couplings of various elements lay typically 10% from the measured ones, and within 25% four times in five, though small ones can be far off."}, "notes": ["The gradients are for atoms at rest. Vzz is the tensor's principal value of largest size. A coupling is the size of eQVzz/h, for the isotope's tabulated quadrupole moment Q (Stone, IAEA, INDC(NDS)-0833, 2021).", "Spin–orbit coupling is left out, which can move the gradients at and beside In and Sb. In our tests it moved some heavy elements' by next to nothing, and Bi's in Bi₂Se₃ by over half."], "caution": "Some of these results are doubtful; see the notes after them.", "values": {"sites": {"In": {"Vzz_1e21_V_per_m2": -0.45, "asymmetry": 0.0, "isotope": "115In", "quadrupole_coupling_size_MHz": 8.48, "highest_NQR_line_MHz": 1.41}, "Sb": {"Vzz_1e21_V_per_m2": 26.4, "asymmetry": 0.0, "Vzz_axis": "along c (towards a neighbouring S)", "isotope": "121Sb", "quadrupole_coupling_size_MHz": 346, "highest_NQR_line_MHz": 104}, "S": {"Vzz_1e21_V_per_m2": 4.22, "asymmetry": 0.0, "isotope": "33S", "quadrupole_coupling_size_MHz": 7.07, "highest_NQR_line_MHz": 3.54}}}, "structure": {"cell": {"a": 3.701, "c": 24.877}, "sites": [["In", "3a", 0, 0, 0], ["Sb", "3b", 0, 0, 0.5], ["S", "6c", 0, 0, 0.3926]], "relaxed_in": "r²SCAN+rVV10", "starting_structure": "a calculated one from the Alexandria database"}, "ground_state": {"method": "r²SCAN+rVV10", "program": "dft", "energy_above_hull_meV_per_atom": 107, "magnetic_order": "none"}, "notes_on_the_results": {"notes": ["By Löwdin's projections, Sb's p orbital along the axis of Vzz holds 0.69 electrons, and the two across it 1.04 each on average. These counts move charge from anions to cations, so they compare only between sites with like neighbours, and to about 0.03 electron. In our tests such counts followed large changes of a gradient, but not always those of about 10%.", "At In and S, a coarser mesh of k-points may change the gradient by up to a quarter, or by 0.04 × 10²¹ V/m² where it is small."]}, "run_times": {"this_property": ["r²SCAN+rVV10 single point with electric field gradients, 2 runs (4 atoms): 8 s (5,324 k-points) and 11 s (10,800 k-points) on 16 vCPUs (AMD EPYC).", "r²SCAN+rVV10 single point (4 atoms, 2,700 k-points): 20 s on 4 vCPUs (AMD EPYC).", "Together these used 6.4 vCPU-minutes."]}}